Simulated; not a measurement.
{"formula": "Fe6ZnP4", "space_group": "Amm2", "property": "magnetic ground state among collinear orders", "method": {"name": "r²SCAN", "program": "dft", "known_error": "On metals of V to Ni other than oxides and halides in our tests, it told rightly whether a magnet has a net moment or is an antiferromagnet in 82 of 96, made strong magnets' net moments 14% too large on average, and gave moments to 13 of 22 that have no magnetic order. Its competing phases and elements may have used any of our builds. Put on one zero, their energies agreed within 0.13 meV per atom in nine of ten, but about one magnetic run in fifty ended in another state."}, "notes": ["The moments are spins alone, and a site's is that within a sphere whose radius is about 0.4 of its atom's shortest bond.", "A label such as Fe1 counts that element's sites, in the structure's order.", "Moments that are too large can reverse the polarisation's sign, as they do in iron.", "r²SCAN puts the magnetic metals Cr, Fe and Co too low in energy beside many of their compounds, so one that has been made can seem unstable, most of all where that element is among its competing phases.", "In our tests r²SCAN made most magnetic metals' net moments too large, a few by over half. A weak moment can be several times too large, and even a large one may not be real."], "caution": "Some of these results are doubtful; see the notes after them.", "structure": {"cell": {"a": 3.236, "b": 6.714, "c": 11.943}, "sites": [["Fe", "2a", 0, 0, 0], ["Fe", "2b", 0.5, 0, 0.3392], ["Fe", "4d", 0, 0.2022, 0.8112], ["Fe", "4e", 0.5, 0.2113, 0.1366], ["Zn", "2a", 0, 0, 0.5484], ["P", "2a", 0, 0, 0.1979], ["P", "2b", 0.5, 0, 0.7217], ["P", "4e", 0.5, 0.2319, 0.9548]], "relaxed_in": "r²SCAN", "starting_structure": "a calculated one from the Alexandria database"}, "values": {"magnetic_order": "ferrimagnetic", "kind_of_order_is_decided_in_this_method": false, "net_moment_μB_per_formula_unit": 5.88, "magnetisation_T": 0.53, "site_moments_μB": {"Fe1": 1.9, "Fe3": 2.38, "Fe2": 2.11, "Fe4": -1.29, "Zn": 0.03, "P3": -0.04}, "spin_polarisation_at_fermi_level_percent": -29, "list_of_orders": [{"order": "the ground state's order (spins opposed in 53% of the Fe–Fe pairs at 2.66 Å)", "energy_meV_per_magnetic_atom": -28}, {"order": "spins opposed in 2/5 of the Fe–Fe pairs at 2.66 Å", "energy_meV_per_magnetic_atom": -13.1}, {"order": "spins opposed in 13% of the Fe–Fe pairs at 2.66 Å", "energy_meV_per_magnetic_atom": -11.5}, {"order": "spins opposed in 27% of the Fe–Fe pairs at 2.66 Å", "energy_meV_per_magnetic_atom": -5.7}, {"order": "parallel spins", "energy_meV_per_magnetic_atom": 0}]}, "ground_state": {"method": "r²SCAN", "program": "dft", "energy_above_hull_meV_per_atom": 90}, "notes_on_the_results": {"notes": ["By their coarse meshes of k-points, the list's energies can be several meV off.", "The polarisation is averaged over about 0.1 eV, and is negative since it favours the minority spin.", "The crystal's relaxation began in space group P-6m2 with 11 atoms in the primitive cell, and didn't keep that symmetry.", "The magnetic order is undecided, since the lowest states are too close to rank with confidence. One of them has a net moment of 7.9 μB per formula unit, and the values are for another. Spins are parallel out to 2.63 Å, and opposed in all of the Fe1–Fe4 pairs at 2.70 Å and in all of the Fe3–Fe4 pairs at 2.70 Å.", "This is the lowest state found from 31 collinear starts. The list's distances and energies, per Fe, are from rougher runs with fewer k-points, on one structure close to the final one. With the two compared states relaxed and with the full k-points, this state lies 33 meV per Fe below parallel spins. The list leaves out further states, from −4.8 up."]}}